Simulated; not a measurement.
{"formula": "Sr3Ca2Ir", "space_group": "C2/c", "property": "magnetic ground state among collinear orders", "method": {"name": "r²SCAN+rVV10", "program": "dft", "known_error": "On metals with no moment on V to Ni or in an f shell in our tests, it told rightly whether a magnet has a net moment or is an antiferromagnet in 4 of 7, gave moments to 7 of 18 that have no magnetic order, and made weak magnets' moments several times too large. Its competing phases and elements may have used any of our builds. Put on one zero, their energies agreed within 0.13 meV per atom in nine of ten, but about one magnetic run in fifty ended in another state."}, "notes": ["The values with spin–orbit coupling rest on a further run, with no atom moved and the spins started along c. All the others leave it out.", "The polarisation is averaged over about 0.1 eV.", "This is the lowest state found from two collinear starts."], "caution": "Some of these results are doubtful; see the notes after them.", "structure": {"cell": {"a": 12.141, "b": 9.15, "c": 9.531, "beta": 107.31}, "sites": [["Sr", "4e", 0, 0.086, 0.25], ["Sr", "8f", 0.0438, 0.3247, 0.9558], ["Ca", "8f", 0.2364, 0.4052, 0.3459], ["Ir", "4e", 0, 0.408, 0.25]], "relaxed_in": "r²SCAN+rVV10", "starting_structure": "a calculated one from the Alexandria database"}, "values": {"magnetic_order": "ferromagnetic", "kind_of_order_is_decided_in_this_method": false, "net_moment_μB_per_formula_unit": 0.19, "magnetisation_T": 0.009, "spin_polarisation_at_fermi_level_percent": 7, "with_spin_orbit": {"net_spin_moment_μB_per_formula_unit": 0.21}, "without_it_on_the_same_k_points": {"net_spin_moment_μB_per_formula_unit": 0.22}}, "ground_state": {"method": "r²SCAN+rVV10", "program": "dft", "energy_above_hull_meV_per_atom": 96}, "notes_on_the_results": {"notes": ["The magnetic order is undecided, since no order with opposed spins was tried. The values are for parallel spins. The moment lies between the atoms. DFT often gives a metal weak moments that the real one lacks, so this one's may not be real."]}}